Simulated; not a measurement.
{"formula": "BaTiO3", "space_group": "P4mm", "property": "a dopant's or impurity's charge states, levels and formation energy", "of": {"defect": "Sn on Ti's site"}, "series": ["Guests on Ti's site in BaTiO3 (P4mm)", "Sn on Ti's site in different crystals"], "results": {"r²SCAN": {"method": {"name": "r²SCAN supercell at one k-point, searched from several starting structures in PBEsol, corrected for its size, and set against HSE06's band edges, with the energies of the states that are stable or nearly so from a larger supercell of 130 atoms", "program": "VASP 6.6.1 for the supercells and the alignment of the band edges, and our DFT code for the host's permittivities, gap in HSE06 and competing phases, with our own scripts for the search, the relaxations and the size correction", "known_error": "As it's run here, against 16 measured levels of s and p elements on a site (12 in Si or Ge), this method was 0.09 eV off on average, or 7% of the gap (34% at worst), where guessing mid-gap is 31% off. That passed our mark. It gave no value for 2 more. The tests of the method as it's run here weren't blind: the calculation, and our rules for which values count, were refined after results on those cases had been seen, though nothing was fitted to them. Formation energies were checked only for 8 interstitial 3d metals in Si, and were 0.43 eV (16%) from measured ones on average, and mostly too low.", "formation_energies": "They are VASP's, all raised by 0.02 eV, which is our DFT code's difference from it on single points at a charge of 0, each with its own elements. That is because VASP's PAW files here are lighter."}, "values": {"host_band_gap_in_HSE06_eV": 3.31, "stable_charges": [0], "transition_levels": [], "formation_energy_with_fermi_level_at_valence_band_top_eV": {"0": 0.11}, "formation_energy_with_fermi_level_in_mid_gap_eV": 0.11, "growth_for_these_energies": {"favours_the_defect": "most", "chemical_potentials_from_elements_at_0_K_eV": {"Sn": 0.0, "Ti": -4.7}, "in_equilibrium_with": ["solid Ba₂TiSnO₆ from Alexandria"]}}, "bader_charges": {"method": "Bader's partition of r²SCAN's density in our DFT code, on VASP's structures and spins, in units of e. They are usually much smaller than formal charges.", "by_the_cell's_charge": {"0": {"guest": 2.56, "atom_that_it_replaces": 2.3, "nearest_neighbours": [{"element": "O", "count": 6, "mean_charge": -1.34, "in_the_perfect_crystal": -1.29}]}}}, "second_code": {"method": "Our DFT code repeated the stable states in r²SCAN as single points on VASP's structures and spins, with its own PAW files and its own energies of the elements. It then searched each for a lower electronic state, with the spin free and the atoms held. The structures, the band edges, any change in a larger supercell and any hydrogen-like estimate are taken from the first calculation, so those aren't checked. For a localised carrier only the closed shell at its structure was repeated, since its energy is taken from that.", "formation_energy_from_the_elements_in_mid_gap": {"VASP_eV": 4.79, "dft_eV": 4.81, "difference_as_percent": 0.4}, "search_by_charge": {"0": "It found no state more than 0.05 eV lower."}}}, "HSE06": {"method": {"name": "HSE06 supercell at one k-point, with the atoms relaxed from where r²SCAN left them after a search in PBEsol, and corrected for its size, with r²SCAN's changes of energy in a larger supercell of 130 atoms", "program": "Our DFT code, after the semilocal runs in VASP 6.6.1, with our own scripts for the search, the relaxations and the size correction", "known_error": "As it's run here, against 18 measured levels of s and p elements on a site (13 in Si or Ge), this method was 0.08 eV off on average, or 9% of the gap (36% at worst), and mostly too high, where guessing mid-gap is 32% off. That passed our mark. The tests of the method as it's run here weren't blind: the calculation, and our rules for which values count, were refined after results on those cases had been seen, though nothing was fitted to them."}, "values": {"host_band_gap_eV": 3.35, "stable_charges": null, "transition_levels": [{"charges": "+1/0", "above_valence_band_eV": null, "below_conduction_band_eV": null}]}}, "DD-RSH-CAM": {"method": {"name": "DD-RSH-CAM supercell at one k-point, with the atoms relaxed from where r²SCAN left them after a search in PBEsol, and corrected for its size, with r²SCAN's changes of energy in a larger supercell of 130 atoms", "program": "Our DFT code, after the semilocal runs in VASP 6.6.1, with our own scripts for the search, the relaxations and the size correction", "known_error": "As it's run here, against 16 measured levels of s and p elements on a site (13 in Si or Ge), this method was 0.10 eV off on average, or 10% of the gap (42% at worst), and mostly too high, where guessing mid-gap is 31% off. That passed our mark. It gave no value for 2 more. The tests of the method as it's run here weren't blind: the calculation, and our rules for which values count, were refined after results on those cases had been seen, though nothing was fitted to them."}, "values": {"host_band_gap_eV": 4.31, "stable_charges": null, "transition_levels": [{"charges": "+1/0", "above_valence_band_eV": null, "below_conduction_band_eV": null}]}}}, "agreement": "This defect has settled charges or levels only in r²SCAN, so no other functional confirms them.", "formation_energy_from_the_elements_in_mid_gap": {"about": "The guest comes from its element at 0 K, and any atom that it replaces returns to its own, so no compound limits their chemical potentials. The Fermi level is in the middle of HSE06's gap, and each method has its own lowest charge there. The elements have r²SCAN's structures and magnetic orders in each method, but for weak moments and moves worth under 0.05 eV, and any change that r²SCAN found in a larger supercell is added in each. Unless it's noted otherwise, the r²SCAN and rev-vdW-DF2 values are VASP's, shifted by our DFT code's difference from it on single points in r²SCAN. The HSE06 value comes from the same code and supercells as its levels, with no dispersion forces. The rev-vdW-DF2 value comes from single points in VASP on r²SCAN's structures and spins, at each charge within 0.5 eV of the lowest in r²SCAN. HSE06's and rev-vdW-DF2's formation energies haven't been checked against measurements. HSE06's value rests on elemental Ti, and a hybrid is poorly suited to a metal with partly filled d bands.", "r²SCAN": {"program": "VASP, shifted towards our DFT code", "charge": 0, "energy_eV": 4.81}, "HSE06": {"program": "our DFT code", "charge": 0, "energy_eV": 4.93, "by_charge_with_fermi_level_at_valence_band_top_eV": {"0": 4.93}}, "rev-vdW-DF2": {"program": "VASP, shifted towards our DFT code", "charge": 0, "energy_eV": 4.81}, "agreement": {"on_the_sign": "they agree", "spread_eV": 0.12, "spread_as_percent_of_the_mean_size": 2}}, "explaining_quantities": {"about": "These are for the first supercell, and the charges that came out stable, except those whose energy is only an estimate. Each functional relaxes from the last one's structure, and stops once it's predicted to gain under 8 meV more (16 in r²SCAN, after its first step), so distances may be a few hundredths of an Å off its own minimum, or still the last one's. One k-point can split bonds that should be equal, by as much as 6% for a soft centre in a narrow gap, and so a splitting of that size doesn't show a real distortion. A guest's move off its site may be false too. Orbitals are Kohn–Sham ones at the supercell's one k-point, which misses the band edges, and count from that functional's own valence-band top with no correction for the cell's charge, so they aren't transition levels. The nearest atoms needn't all be bonded.", "host_band_edges_on_r²SCAN's_structure_with_the_mean_potentials_aligned": {"r²SCAN": {"valence_band_top_eV": 0.0, "conduction_band_bottom_eV": 2.18}, "HSE06": {"valence_band_top_eV": -0.72, "conduction_band_bottom_eV": 2.58}}, "r²SCAN": {"moments_and_shares": "within VASP's atomic spheres", "nearest_atoms_of_the_replaced_atom_Å": {"O": [1.85, 1.99, 1.99, 1.99, 2.0, 2.27]}, "by_charge": {"+1": {"is_settled": false, "nearest_atoms_Å": {"O": [2.04, 2.05, 2.06, 2.06, 2.07, 2.15]}, "guest_off_its_site_Å": 0.1, "largest_move_of_a_host_atom_Å": 0.12, "percent_of_the_trapped_carrier_on_the_guest": 0}, "0": {"nearest_atoms_Å": {"O": [2.04, 2.05, 2.05, 2.05, 2.06, 2.14]}, "guest_off_its_site_Å": 0.1, "largest_move_of_a_host_atom_Å": 0.11, "the_cell's_moment_μB": 0, "highest_filled_orbital": {"eV": -0.27, "percent_on_the_guest": 0}, "lowest_empty_orbital": {"eV": 2.58, "percent_on_the_guest": 0}}}}, "HSE06": {"moments_and_shares": "Hirshfeld's and Voronoi's, in our DFT code", "nearest_atoms_of_the_replaced_atom_Å": {"O": [1.8, 1.98, 1.99, 2.0, 2.0]}, "by_charge": {"+1": {"is_settled": false, "nearest_atoms_Å": {"O": [2.03, 2.04, 2.06, 2.06, 2.07, 2.17]}, "guest_off_its_site_Å": 0.11, "largest_move_of_a_host_atom_Å": 0.14, "the_cell's_moment_μB": 1, "moment_on_the_guest_μB": 0.0, "highest_filled_orbital": {"eV": -0.35, "percent_on_the_guest": 0}, "lowest_empty_orbital": {"eV": 1.06, "percent_on_the_guest": 0}}, "0": {"is_settled": false, "nearest_atoms_Å": {"O": [2.04, 2.05, 2.06, 2.06, 2.06, 2.16]}, "guest_off_its_site_Å": 0.11, "largest_move_of_a_host_atom_Å": 0.14, "the_cell's_moment_μB": 0, "highest_filled_orbital": {"eV": -0.28, "percent_on_the_guest": 0}, "lowest_empty_orbital": {"eV": 3.79, "percent_on_the_guest": 0}}}}, "DD-RSH-CAM": {"moments_and_shares": "Hirshfeld's and Voronoi's, in our DFT code", "nearest_atoms_of_the_replaced_atom_Å": {"O": [1.78, 1.98, 1.99, 2.0, 2.01]}, "by_charge": {"+1": {"is_settled": false, "nearest_atoms_Å": {"O": [2.03, 2.04, 2.06, 2.07, 2.07, 2.17]}, "guest_off_its_site_Å": 0.11, "largest_move_of_a_host_atom_Å": 0.17, "the_cell's_moment_μB": 1, "moment_on_the_guest_μB": 0.0, "highest_filled_orbital": {"eV": -0.35, "percent_on_the_guest": 0}, "lowest_empty_orbital": {"eV": 2.59, "percent_on_the_guest": 0}}, "0": {"is_settled": false, "nearest_atoms_Å": {"O": [2.03, 2.05, 2.05, 2.06, 2.06, 2.18]}, "guest_off_its_site_Å": 0.11, "largest_move_of_a_host_atom_Å": 0.14, "the_cell's_moment_μB": 0, "highest_filled_orbital": {"eV": -0.28, "percent_on_the_guest": 0}, "lowest_empty_orbital": {"eV": 4.79, "percent_on_the_guest": 0}}}}}, "structure": {"host": {"relaxed_in": "r²SCAN", "relaxed_by": "our DFT code", "cell": {"a": 3.972, "c": 4.113}, "sites": [["Ba", "1a", 0, 0, 0], ["Ti", "1b", 0.5, 0.5, 0.4818], ["O", "1b", 0.5, 0.5, 0.0394], ["O", "2c", 0.5, 0, 0.5223]], "starting_structure": "a measured one from the Crystallography Open Database"}, "defect_in_r²SCAN": {"supercell_vectors_Å": [[-3.972, -7.944, -4.113], [3.972, -7.944, 4.113], [-7.944, 3.972, 4.113]], "the_16_nearest_atoms_from_the_guest_by_charge_Å": {"+1, not settled": [["O", -2.04, 0.0, 0.07], ["O", 2.05, -0.02, 0.06], ["O", 0.03, 2.06, 0.06], ["O", 0.01, 0.0, -2.06], ["O", -0.04, -2.07, 0.07], ["O", 0.02, 0.01, 2.15], ["Ba", -1.97, 1.99, -2.08], ["Ba", -2.0, 2.01, 2.05], ["Ba", -1.98, -1.98, -2.1], ["Ba", 2.02, 2.01, 2.04], ["Ba", 2.02, -2.0, 2.06], ["Ba", 2.0, 2.0, -2.08], ["Ba", 2.01, -1.98, -2.1], ["Ba", -2.0, -2.0, 2.09], ["Ti", 3.97, 0.01, -0.1], ["Ti", -3.98, 0.03, -0.1]], "0": [["O", -2.04, 0.0, 0.06], ["O", 0.0, -2.05, 0.06], ["O", 0.01, 2.05, 0.06], ["O", 2.05, 0.0, 0.06], ["O", 0.0, 0.0, -2.06], ["O", 0.0, 0.0, 2.14], ["Ba", 2.0, -2.0, 2.05], ["Ba", 2.0, 2.01, 2.05], ["Ba", -2.0, 2.0, 2.05], ["Ba", -1.99, 1.99, -2.09], ["Ba", -1.99, -1.99, -2.09], ["Ba", 2.0, 1.99, -2.1], ["Ba", 2.0, -1.99, -2.1], ["Ba", -2.01, -2.01, 2.06], ["Ti", 0.0, -3.99, -0.1], ["Ti", -0.01, 3.99, -0.1]]}}}, "notes": {"on all the methods": ["By its imaginary polar vibration the perfect crystal would distort at 0 K, and these numbers are for the undistorted form.", "Charges from +2 to −2 were calculated, in a supercell of 60 atoms whose images lie 9.8 Å apart. There, at one mean-value k-point, away from Γ, VASP relaxed 23 defect structures with PBEsol, and then, with r²SCAN, the best at each charge that the defect held. A relaxation stops, often at its first step in the second functional, once it is predicted to gain under 4 meV more in the first or 8 meV in the second (16 after its first step), and that gain is counted. One that runs out of steps may have up to 50 meV left. The size correction (after Kumagai and Oba) uses a static permittivity taken as 21 to over 200 by axis. In our DFT code's perturbation theory with r²SCAN a polar vibration is imaginary, at 130i cm⁻¹, so the crystal has no static permittivity of its own, and that vibration is taken as real and very soft. Of the structures in PBEsol, 4 began from random distortions, at a charge of 0. Where PBEsol left other forms near the best there, the lowest few were relaxed in r²SCAN too. That stage found no clearly lower state that is counted.", "An electron that might trap itself beside it wasn't sought.", "Only the nearest neighbours are listed, so longer bonds may be left out.", "Every value leaves out spin–orbit coupling, which in r²SCAN hardly changes the host's gap.", "The host was relaxed with its symmetry kept. On a coarser k-mesh that both codes took, VASP's gap with the supercell's PAW files differs from our DFT code's in HSE06 by −0.095 eV (−2.9%), and in DD-RSH-CAM by −0.104 eV (−2.4%). The conduction-band bottom is set by our DFT code's gap, so depths below it from VASP's cells would change by as much against VASP's own.", "DD-RSH-CAM's share of exact exchange comes from the electronic permittivity in r²SCAN, and wasn't made self-consistent. Fitted to the screening in the random-phase approximation on r²SCAN's bands, its inverse range is 1.45 Å⁻¹.", "The search can still miss a lower structure. In 91 settled defects of a random sample, twelve further random starting structures at each charge that they held lowered the least energy at some Fermi level by over 0.1 eV in 11, in r²SCAN's first supercell. The median of those falls was 0.4 eV (17% of the gap), and the largest 1.9 eV. Counting unstable charges too, 27 of 424 states fell by over 0.1 eV. This record's values include no such further random structures.", "To scale any error here, 0.1 eV is 3% of this crystal's gap in HSE06. The tests and other runs of ours that the methods' notes cite mostly used earlier builds of the programs."], "on r²SCAN": ["Aligned by the mean electrostatic potential, HSE06's valence-band top lies 0.73 eV below r²SCAN's, and its conduction-band bottom 0.40 eV above r²SCAN's, whose gap is 2.18 eV with the supercell's settings. Unless it is said below, a deep level stays put while those edges move, so its depth changes by that edge's shift.", "With r²SCAN, VASP also relaxed the states that are stable or nearly so in a larger supercell, of 130 atoms whose images lie 12.6 Å apart, and corrected them likewise. That changed their energies by −0.06 eV at +1 with the hole trapped and 0.00 eV at 0. The results include those changes, while the structures and the relaxation that follows a capture are the first cell's. Any other charge takes the change of the nearest one that was repeated without a trapped carrier. Counting from the valence-band top, the first cell alone gave (+1/0) at 0.18 eV. Not all of that is settled.", "At a charge of 0, it has 6 O at 2.04 to 2.14 Å, where Ti had 6 O at 1.82 to 2.29 Å. At a charge of +1 the defect has the localised hole. 53% of its orbital is on one O, with 32% in all on four more O nearby. The first O's 2 bonds to Ti, of 1.99 Å, lengthen by 0.09 Å, and its 4 bonds to Ba, of 2.80 to 2.92 Å, lengthen by 0.02 Å.", "The following capture's numbers are only for information, and aren't settled, since the energy of one of its two charges isn't. At a charge of +1 the defect can capture an electron from the conduction-band bottom, which frees 3.07 eV. The atoms then move, by 1.4 amu^½ Å in mass-weighted distance, and give 0.69 eV to phonons, so the emission peaks at 2.38 eV. Of that relaxation, 0.29 eV is the correction for the cell's size, mostly for the ions' polarisation beyond it. The motion and its forces are only those within the cell. By the forces that set off that motion, the phonons' mean energy is 60 meV, and so the Huang–Rhys factor is 12. That makes the band 0.48 eV wide at half its height in the cold, and 0.53 eV at 300 K. The two states' parabolas cross 2.0 eV up, which is the classical barrier to capture without light. Any error in HSE06's gap passes into these energies.", "A hole traps itself beside it by 0.24 eV, and in the perfect crystal by perhaps 0.20 eV, so the defect hardly binds it, and the energy and levels at a charge of +1 aren't counted.", "These numbers aren't settled, and are only for information. With the Fermi level at the valence-band top, the formation energy came out at 0.85 eV at a charge of +2 and −0.13 eV at +1. A localised carrier's energy is from an orbital of the distorted cell without it, and moves with its band edge from r²SCAN to HSE06. Counted from the valence-band top, the runs put the level (+1/0) at 0.24 eV.", "O₂ is taken as no richer than at 1000 K and 1 bar, and all else is at 0 K.", "In such a compound of Ti, HSE06's gap may be too wide as well as too narrow, and the levels' depths err with it. The edges' error also passes into the formation energies of charged states, and of those with a shallow or localised carrier.", "The chemical potentials rest on energies at 0 K in r²SCAN, by our DFT code, of the elements, the host and any competing phases, each relaxed within its symmetry and searched for lower magnetic states in small cells. Those phases were picked from lists of known and predicted crystals by earlier calculations and learned potentials' estimates, so one may have been missed. Unmeasured cells that seem to be only the host with a little of the guest weren't counted.", "The formation energy depends only on the difference between the two chemical potentials, and other pairs may give the same.", "The potentials depend on a compound of which our lists have no measured structure. If it isn't really so stable, the defect would usually cost less."], "on HSE06": ["Our DFT code then relaxed the perfect cell and three of the defect's structures in HSE06, on the same lattice. The perfect cell's atoms moved by up to 0.03 Å, which gained 0.16 eV, and the defect's structures were given the same moves beforehand. The valence-band top and the gap of 3.35 eV are HSE06's by our DFT code for the crystal's own cell, whose atoms were relaxed likewise, but on a k-mesh and with its symmetry kept. That widened the gap by 0.04 eV.", "The study in r²SCAN has these doubts. A hole traps itself beside it by 0.24 eV, and in the perfect crystal by perhaps 0.20 eV, so the defect hardly binds it, and the energy and levels at a charge of +1 aren't counted. The hybrid started only from its structures, so a level beside a charge of +1 isn't settled here either.", "At each structure's end our DFT code searched for a lower electronic state, with the net spin free. The atoms were held in that search, so it can miss a state that is lower only once they have moved. For the states that count it found none more than 0.03 eV lower.", "With r²SCAN, VASP also relaxed the states that are stable or nearly so in a larger supercell, of 130 atoms whose images lie 12.6 Å apart, and corrected them likewise. That changed their energies by −0.06 eV at +1 and 0.00 eV at 0. HSE06 wasn't run in that cell, and its energies at those charges are given the same changes. Any other charge takes the change of the nearest one that was repeated without a trapped carrier. Where its own hole is spread and not trapped, that state takes the change of the one without it.", "As the Fermi level rises through the gap, the defect's charge seems to go from +1 to 0. (+1/0) isn't settled, and came out 0.21 eV above the valence-band top and 3.13 eV below the conduction-band bottom. No negative state was found to be stable in the gap.", "Counting from the valence-band top, the study from r²SCAN's energies, in HSE06's gap of 3.31 eV on r²SCAN's structure, has (+1/0) at 0.24 eV. That study's energy at a charge of +1 isn't plain r²SCAN's, whose self-interaction tends to spread a carrier. The trapped hole's energy is taken from its orbital, as calculated in the same structure without that carrier. Not all of that study's levels are settled.", "At a charge of 0, it has 6 O at 2.04 to 2.16 Å, where Ti had 6 O at 1.77 to 2.34 Å. At a charge of +1, with one unpaired electron and 66% of the atoms' spin on one O, it has 6 O at 2.03 to 2.17 Å, where Ti had 6 O at 1.77 to 2.34 Å.", "At a charge of +2 it can rearrange, but the best such structure that was found misses being stable by 0.57 eV where it comes nearest: it has 6 O at 1.94 to 2.05 Å, where Ti had 5 O at 1.77 to 2.00 Å, and lies 0.4 Å off the site, and two O have formed a bond of 1.54 Å.", "The defect's own relaxation in HSE06 gained 0.12 eV at +2, 0.06 eV at +1 and 0.04 eV at 0.", "The following capture's numbers are only for information, and aren't settled, since its level isn't. At a charge of +1 the defect can capture an electron from the conduction-band bottom, which frees 3.13 eV. The atoms then move, by 1.9 amu^½ Å in mass-weighted distance, and give 0.84 eV to phonons, so the emission peaks at 2.30 eV. Of that relaxation, 0.24 eV is the correction for the cell's size, mostly for the ions' polarisation beyond it. The motion and its forces are only those within the cell. By the forces that set off that motion, the phonons' mean energy is 57 meV, and so the Huang–Rhys factor is 15. That makes the band 0.52 eV wide at half its height in the cold, and 0.58 eV at 300 K. The two states' parabolas cross 1.6 eV up, which is the classical barrier to capture without light. Any error in HSE06's gap passes into these energies.", "In such a compound of Ti, HSE06's gap may be too wide as well as too narrow, and the levels' depths err with it.", "The search can miss holes that are trapped on separate anions, and the hybrid was given a further start for them only where its notes say so, on one choice of atoms. So a state with several holes may lie lower than any here, by some tenths of an eV or more, which would move or add levels on the valence band's side."], "on DD-RSH-CAM": ["Our DFT code then relaxed the perfect cell and three of the defect's structures in DD-RSH-CAM, on the same lattice. The perfect cell's atoms moved by up to 0.04 Å, which gained 0.24 eV, and the defect's structures were given the same moves beforehand. The valence-band top and the gap of 4.31 eV are DD-RSH-CAM's by our DFT code for the crystal's own cell, whose atoms were relaxed likewise, but on a k-mesh and with its symmetry kept. That widened the gap by 0.05 eV. DD-RSH-CAM's share of exact exchange falls from 100% at short range to 18% at long range, which is the inverse of the crystal's electronic permittivity, and is half way between at 0.3 Å. Where a band edge is made of d levels whose shell isn't full, DD-RSH-CAM's gap can be far too wide: by 1 to 3 eV in the monoxides from MnO to NiO (Liu et al., 2020, J. Phys.: Condens. Matter 32, 015502). In our tests it is 0.7 eV too wide in TiO₂, whose shell is empty, and in LiCoO₂, whose cobalt has no moment, it is 6.5 eV where HSE06 gives 4.2.", "The study in r²SCAN has these doubts. A hole traps itself beside it by 0.24 eV, and in the perfect crystal by perhaps 0.20 eV, so the defect hardly binds it, and the energy and levels at a charge of +1 aren't counted. The hybrid started only from its structures, so a level beside a charge of +1 isn't settled here either.", "At each structure's end our DFT code searched for a lower electronic state, with the net spin free. The atoms were held in that search, so it can miss a state that is lower only once they have moved. For the states that count it found none more than 0.03 eV lower.", "With r²SCAN, VASP also relaxed the states that are stable or nearly so in a larger supercell, of 130 atoms whose images lie 12.6 Å apart, and corrected them likewise. That changed their energies by −0.06 eV at +1 and 0.00 eV at 0. DD-RSH-CAM wasn't run in that cell, and its energies at those charges are given the same changes. Any other charge takes the change of the nearest one that was repeated without a trapped carrier. Where its own hole is spread and not trapped, that state takes the change of the one without it.", "As the Fermi level rises through the gap, the defect's charge seems to go from +1 to 0. (+1/0) isn't settled, and came out 0.94 eV above the valence-band top and 3.37 eV below the conduction-band bottom. No negative state was found to be stable in the gap.", "Counting from the valence-band top, the study from r²SCAN's energies, in HSE06's gap of 3.3 eV, has (+1/0) at 0.24 eV. That puts (+1/0) 3.07 eV below HSE06's conduction-band bottom. That study's energy at a charge of +1 isn't plain r²SCAN's, whose self-interaction tends to spread a carrier. The trapped hole's energy is taken from its orbital, as calculated in the same structure without that carrier. Not all of that study's levels are settled.", "At a charge of 0, it has 6 O at 2.03 to 2.18 Å, where Ti had 6 O at 1.76 to 2.35 Å. At a charge of +1, with one unpaired electron and 76% of the atoms' spin on one O, it has 6 O at 2.03 to 2.17 Å, where Ti had 6 O at 1.76 to 2.35 Å.", "At a charge of +2 it can rearrange, but the best such structure that was found misses being stable by 0.19 eV where it comes nearest: it has 6 O at 1.94 to 2.05 Å, where Ti had 5 O at 1.76 to 2.01 Å, and lies 0.5 Å off the site, and two O have formed a bond of 1.52 Å.", "The defect's own relaxation in DD-RSH-CAM gained 0.17 eV at +2, 0.14 eV at +1 and 0.04 eV at 0.", "The following capture's numbers are only for information, and aren't settled, since its level isn't. At a charge of +1 the defect can capture an electron from the conduction-band bottom, which frees 3.37 eV. The atoms then move, by 2.3 amu^½ Å in mass-weighted distance, and give 1.07 eV to phonons, so the emission peaks at 2.30 eV. Of that relaxation, 0.25 eV is the correction for the cell's size, mostly for the ions' polarisation beyond it. The motion and its forces are only those within the cell. By the forces that set off that motion, the phonons' mean energy is 57 meV, and so the Huang–Rhys factor is 19. That makes the band 0.58 eV wide at half its height in the cold, and 0.65 eV at 300 K. The two states' parabolas cross 1.2 eV up, which is the classical barrier to capture without light. Any error in DD-RSH-CAM's gap passes into these energies.", "The search can miss holes that are trapped on separate anions, and the hybrid was given a further start for them only where its notes say so, on one choice of atoms. So a state with several holes may lie lower than any here, by some tenths of an eV or more, which would move or add levels on the valence band's side."]}, "run_times": ["HSE06 single point, with a search for lower states, in our DFT code, 2 runs (60 atoms): 219 to 465 s each on 8 vCPUs (AMD EPYC, Intel Xeon).", "HSE06 relaxation, with a search for lower states, in our DFT code, 4 runs (60 atoms): 163 to 1,306 s each on 8 vCPUs (AMD EPYC, Intel Xeon).", "HSE06 band edges of the host in our DFT code (5 atoms): 8 s on 16 vCPUs (AMD EPYC).", "HSE06 relaxation of the host's own cell in our DFT code (5 atoms): 14 s on 8 vCPUs (AMD EPYC).", "HSE06 band edges of the host in our DFT code (5 atoms): 40 s on 8 vCPUs (Intel Xeon).", "DD-RSH-CAM single point, with a search for lower states, in our DFT code, 2 runs (60 atoms): 323 to 339 s each on 8 vCPUs (AMD EPYC, Intel Xeon).", "DD-RSH-CAM relaxation, with a search for lower states, in our DFT code, 4 runs (60 atoms): 299 to 4,669 s each on 8 vCPUs (AMD EPYC, Intel Xeon).", "DD-RSH-CAM band edges of the host in our DFT code (5 atoms): 9 s on 16 vCPUs (AMD EPYC).", "DD-RSH-CAM relaxation of the host's own cell in our DFT code (5 atoms): 21 s on 8 vCPUs (AMD EPYC).", "DD-RSH-CAM band edges of the host in our DFT code (5 atoms): 21 s on 8 vCPUs (AMD EPYC).", "HSE06 single point of a reference in our DFT code, 2 runs (2 atoms): 22 to 37 s each on 8 vCPUs (AMD EPYC).", "r²SCAN single point, with a search for lower states, in our DFT code, 3 runs (60 atoms): 29 to 51 s each on 8 vCPUs (AMD EPYC, Intel Xeon).", "r²SCAN single point of a reference in our DFT code, 2 runs (2 atoms): 3 to 6 s each on 8 vCPUs (AMD EPYC)."]}